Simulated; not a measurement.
{"formula": "Mg2CoGe", "space_group": "P6_3/mmc", "property": "magnetic ground state among collinear orders", "method": {"name": "r²SCAN", "program": "dft", "known_error": "On metals of V to Ni other than oxides and halides in our tests, it told rightly whether a magnet has a net moment or is an antiferromagnet in 82 of 96, made strong magnets' net moments 14% too large on average, and gave moments to 13 of 22 that have no magnetic order. Its competing phases and elements may have used any of our builds. Put on one zero, their energies agreed within 0.13 meV per atom in nine of ten, but about one magnetic run in fifty ended in another state."}, "notes": ["r²SCAN puts the magnetic metals Cr, Fe and Co too low in energy beside many of their compounds, so one that has been made can seem unstable, most of all where that element is among its competing phases."], "caution": "Some of these results are doubtful; see the notes after them.", "structure": {"cell": {"a": 4.101, "c": 8.888}, "sites": [["Mg", "4f", "1/3", "2/3", 0.5871], ["Co", "2c", "1/3", "2/3", 0.25], ["Ge", "2b", 0, 0, 0.25]], "relaxed_in": "r²SCAN", "starting_structure": "a calculated one from the Alexandria database"}, "values": {"magnetic_order": "none", "kind_of_order_is_decided_in_this_method": true, "net_moment_μB_per_formula_unit": 0.0, "list_of_orders": [{"order": "spins opposed in all of the Co–Co pairs at 5.04 Å (0.3 μB on Co)", "energy_meV_per_magnetic_atom": -3.3}, {"order": "spins opposed in half of the Co–Co pairs at 5.04 Å (0.2 μB on Co)", "energy_meV_per_magnetic_atom": -1.0}, {"order": "no moments", "energy_meV_per_magnetic_atom": 0}]}, "ground_state": {"method": "r²SCAN", "program": "dft", "energy_above_hull_meV_per_atom": 139}, "notes_on_the_results": {"notes": ["By their coarse meshes of k-points, the list's energies can be several meV off.", "This is the lowest state found from eight collinear starts. The list's distances and energies, per Co, are from rougher runs with fewer k-points, on the structure relaxed from parallel spins. With the two compared states relaxed and with the full k-points, the lowest of them loses its moments."]}}